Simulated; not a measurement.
{"formula": "TiP2S6", "space_group": "R3", "property": "spin–orbit splittings at the band edges", "method": {"name": "r²SCAN with spin–orbit coupling", "program": "dft", "known_error": "In our tests on 11 semiconductors with no atom heavier than tellurium, r²SCAN's split-off energies were typically 5% under the measured ones (in Carrier and Wei, arXiv:cond-mat/0403409), while its gaps are usually too narrow, and its spin splittings have had only one test against measurement (Sakano et al., arXiv:1205.3005)."}, "notes": ["The bands, and so the gap, were made self-consistent with spin–orbit coupling, with no atom moved.", "Coordinates of k are in the reciprocal axes of the conventional cell.", "The remaining notes are on the crystal's structure and ground state.", "The gap in r²SCAN+rVV10 is typically 20 to 30% too narrow, by our tests."], "structure": {"cell": {"a": 6.004, "c": 19.084}, "sites": [["Ti", "3a", 0, 0, 0], ["P", "3a", 0, 0, 0.2764], ["P", "3a", 0, 0, 0.3897], ["S", "9b", 0.0105, 0.3701, 0.7501], ["S", "9b", 0.0117, 0.6396, 0.5829]], "relaxed_in": "r²SCAN+rVV10", "starting_structure": "a calculated one from the Alexandria database"}, "values": {"r²SCAN_gap_without_the_coupling_eV": 1.46, "r²SCAN_gap_with_the_coupling_eV": 1.45, "valence_top_at": "near k = (0.69, −0.37, 0.06)", "conduction_bottom_at": "near k = (0.5, −0.25, 0.06)", "valence_spin_splitting_meV": 9, "conduction_spin_splitting_meV": 14}, "ground_state": {"method": "r²SCAN+rVV10", "program": "dft", "energy_above_hull_meV_per_atom": 0, "magnetic_order": "none"}, "notes_on_the_results": {"notes": ["Without the coupling, neither edge is a threefold level that lies clear of the other bands, so no split-off energy is given.", "Spins at the valence edge: the band's two branches lie 8.9 meV apart. The edge is a valley away from the k-points at which time reversal makes them meet, so it has no linear coefficient.", "Spins at the conduction edge: the band's two branches lie 14 meV apart. The edge is a valley away from the k-points at which time reversal makes them meet, so it has no linear coefficient. Of such points the band comes nearest to the edge at the zone-boundary point k = (0.5, 0, 0.5), 45 meV higher, near which its branches part by 2αk, with α of 0.10 eV Å roughly along [2 3 1], under 0.05 roughly along [2 −3 0], and next to nothing at right angles to both."]}, "run_times": {"this_property": ["r²SCAN single point, 2 runs (9 atoms): 8 s (4×4×4 k-mesh) and 11 s (200 k-points) on 4 vCPUs (AMD EPYC).", "r²SCAN single point with band energies, 5 runs (9 atoms, 4×4×4 k-mesh): from 10 s (bands at 31 k-points) to 13 s (bands at 45 k-points) on 4 vCPUs (AMD EPYC), summing to 56 s.", "r²SCAN+SOC single point with band energies (9 atoms, 4×4×4 k-mesh, with a search for the band edges over many further k-points): 14 s on 16 vCPUs (AMD EPYC).", "Together these used 8.7 vCPU-minutes."]}}